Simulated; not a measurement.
{"formula": "ZrMnAs2", "space_group": "P4/nmm", "property": "magnetic moments under pressure", "method": {"name": "r²SCAN, from cells of slightly less and more volume with the shape and atoms relaxed, at 0 K", "program": "dft", "known_error": "In our tests of r²SCAN on three strongly magnetic metals, the net moment's fall with pressure was within 12% of the measured one in two of them, but three times too small in YFe₂, and in 29 crystals whose d ln m/d ln V was 1 or more, another meta-GGA found no magnetic order in half, and typically differed by a factor of two in the rest."}, "notes": ["The remaining notes are on the crystal's structure and ground state.", "r²SCAN can give a metal moments that are too large, or that the real one lacks, and can choose the wrong order."], "structure": {"origin_choice": 2, "cell": {"a": 3.799, "c": 9.665}, "sites": [["Zr", "2c", 0.25, 0.25, 0.2797], ["Mn", "2a", 0.75, 0.25, 0], ["As", "2b", 0.75, 0.25, 0.5], ["As", "2c", 0.25, 0.25, 0.8204]], "relaxed_in": "r²SCAN", "starting_structure": "a calculated one from the Alexandria database"}, "values": {"log_moment_slope_with_log_volume": 0.74, "hydrostatic_bulk_modulus_GPa": 111}, "ground_state": {"method": "r²SCAN", "program": "dft", "energy_above_hull_meV_per_atom": 126, "magnetic_order": "ferromagnetic"}, "notes_on_the_results": {"notes": ["With 2% less and more volume (steps of 0.02 in ln V), and the shape and atoms relaxed, in the same magnetic order, the pressure changes by +2.31 and −2.14 GPa, which is a bulk modulus of 111 GPa. Each 1% of volume changes a by 0.30% and c by 0.40%.", "The integral of the spin density's size, which is 0.99 μB per atom, changes by −1.54% when squeezed and by +1.42% when stretched, so d ln m/d ln V is 0.74. The net moment changes by −0.036 and +0.028 μB per formula unit."]}, "run_times": {"this_property": ["r²SCAN relaxation in a fixed cell, 7 runs (8 atoms, 648 k-points, spin-polarised): from 11 s (1 step) to 24 s (3 steps) on 16 vCPUs (Intel Xeon), summing to 1.8 min."]}}